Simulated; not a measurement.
{"formula": "Ra2La4CuPtO10", "space_group": "Cmmm", "property": "relaxed structure and formation energy", "method": {"name": "r²SCAN+U (U = 3 eV on Cu)", "program": "dft", "known_error": "On oxides, oxysalts and halides of mono- and divalent Cu in our tests, each left out of the fit of its elements' energies, it missed measured formation enthalpies by 0.02 eV per atom on average."}, "notes": ["A learned potential took the relaxation's first steps, and DFT finished it. No distortion of lower symmetry was looked for, except any that an order of spins or orbitals brings, so the crystal may be unstable against one.", "The values with spin–orbit coupling rest on a further run, with no atom moved and the spins started along c. All the others leave it out.", "The hull is built from a list of measured and predicted phases of these elements, in the same method. Most of those were relaxed by a learned potential and then loosely by DFT, which in a few left the potential's cell as it was.", "The energies of the metals with a U, and of O₂, F₂ and Cl₂, each have a shift that is fitted to measured formation enthalpies.", "A label such as La1 counts that element's sites, in the structure's order.", "Our list of phases has no other structure of this formula, so none was compared.", "Nearly all the compounds of Ra from which the hull is built are copies of like elements' compounds, so a missing competing phase is likelier than usual.", "Radium has no stable isotope, so this crystal is radioactive.", "In our tests on ten oxides and oxychlorides of divalent Cu, the gap in r²SCAN with a U missed measured ones by 0.4 eV on average, and was from 1.0 too narrow to 0.4 too wide.", "With spin–orbit coupling a gap in r²SCAN+U is usually too narrow, so it needn't be nearer the real one than the gap without.", "r²SCAN+U can choose the wrong magnetic order, or give one to a crystal that really has none.", "Where Cu is beyond divalent, the gap and the moments can be false: r²SCAN with a U gave both to LaCuO₃, whose films are paramagnetic metals (Wang et al., arXiv:2504.07369, 2025)."], "caution": "Some of these results are doubtful; see the notes after them.", "values": {"formation_energy_eV_per_atom": -2.94, "energy_above_hull_meV_per_atom": 0, "band_gap_eV": 1.65, "gap_is_direct": false, "least_direct_gap_eV": 1.67, "density_g_per_cm3": 8.32, "volume_Å3_per_atom": 15.81, "magnetic_order": "ferromagnetic", "kind_of_order_is_decided_in_this_method": false, "net_moment_μB_per_formula_unit": 1.0, "formation_energy_with_spin_orbit_eV_per_atom": -2.939, "band_gap_with_spin_orbit_eV": 1.52, "dimensions_of_bonding": 3, "is_polar": false, "nearest_neighbours_Å": {"Cu–O": 1.96, "Pt–O": 2.01, "La–O": 2.35, "Ra–O": 2.97}, "neighbours": {"Ra": "10 O (2 at 2.97, 4 at 3.04 and 4 at 3.05 Å)", "La1 and La2": "8 O at 2.35 to 2.69 Å", "Cu": "4 O at 1.96 Å [CuO₄ square, angles 86 to 94°]", "Pt": "4 O at 2.01 Å [PtO₄ square, angles 86 to 94°]", "O1": "4 La (2 at 2.54 and 2 at 2.57 Å) and 2 Ra at 2.97 Å", "O2": "1 Cu at 1.96 Å, 3 La (1 at 2.39 and 2 at 2.64 Å) and 2 Ra at 3.04 Å", "O3": "1 Pt at 2.01 Å, 3 La (1 at 2.35 and 2 at 2.69 Å) and 2 Ra at 3.05 Å"}, "shortest_distances_of_other_pairs_Å": {"La–La": 3.37, "La–Cu": 3.42, "La–Pt": 3.45, "Ra–Cu": 3.46, "Ra–Pt": 3.46, "Ra–La": 3.91}, "lowest_mixture_of_other_formulas": [{"formula": "RaLa2PtO5", "space_group": "P4/mbm", "share_of_atoms": 0.444, "formation_energy_eV_per_atom": -2.957, "structure_is_by_analogy": true}, {"formula": "Ra2LaCu3O6", "space_group": "P4/mmm", "share_of_atoms": 0.222, "formation_energy_eV_per_atom": -2.095, "structure_is_by_analogy": true}, {"formula": "La2O3", "space_group": "P-3m1", "share_of_atoms": 0.185, "formation_energy_eV_per_atom": -3.771, "structure_is_from": "the Materials Project"}, {"formula": "RaLa2O4", "space_group": "Pnma", "share_of_atoms": 0.086, "formation_energy_eV_per_atom": -3.459, "structure_is_by_analogy": true}, {"formula": "Ra2LaPtO6", "space_group": "Fm-3m", "share_of_atoms": 0.062, "formation_energy_eV_per_atom": -2.463, "structure_is_by_analogy": true}], "energy_above_that_mixture_meV_per_atom": -11}, "structure": {"cell": {"a": 9.737, "b": 9.83, "c": 5.947}, "sites": [["Ra", "4e", 0.25, 0.25, 0], ["La", "4h", 0.173, 0, 0.5], ["La", "4j", 0, 0.3223, 0.5], ["Cu", "2a", 0, 0, 0], ["Pt", "2b", 0.5, 0, 0], ["O", "4f", 0.25, 0.25, 0.5], ["O", "8n", 0, 0.1358, 0.2417], ["O", "8o", 0.3583, 0, 0.2468]], "relaxed_in": "r²SCAN+U (U = 3 eV on Cu)", "before_relaxation": {"source": "a guess, made by putting other elements into another crystal's structure, with its cell estimated from like compounds, by learned potentials and a fit to DFT's volumes", "space_group": "Cmmm", "cell": {"a": 9.737, "b": 9.795, "c": 5.93}, "sites": [["Ra", "4e", 0.25, 0.25, 0], ["La", "4h", 0.1705, 0, 0.5], ["La", "4j", 0, 0.3242, 0.5], ["Cu", "2a", 0, 0, 0], ["Pt", "2b", 0.5, 0, 0], ["O", "4f", 0.25, 0.25, 0.5], ["O", "8n", 0, 0.1369, 0.2456], ["O", "8o", 0.3579, 0, 0.2491]]}}, "notes_on_the_results": {"notes": ["The lowest orders that were compared lie within 1 meV per magnetic atom of each other, so in this method the crystal would order only below about 10 K, if at all, unless other pairs of spins couple more strongly.", "Through its 10 O, Ra shares faces with 8 La, edges with 4 Ra, 2 Cu and 2 Pt, and corners with 2 Ra and 8 La. Through its 8 O, La1 shares faces with 4 Ra and 5 La, edges with 2 Cu, and corners with 4 Ra, 2 La and 2 Pt. Through its 8 O, La2 shares faces with 4 Ra and 5 La, edges with 2 Pt, and corners with 4 Ra, 2 La and 2 Cu. Through its 4 O, Cu shares edges with 4 Ra and 4 La, and corners with 4 La. Through its 4 O, Pt shares edges with 4 Ra and 4 La, and corners with 4 La.", "The formation energy is relative to bcc Ra, double hcp La, Cu's fitted energy, fcc Pt and O₂'s fitted energy.", "The relaxed crystal is itself among the listed phases, one built by analogy with a form of Ba₂La₄CuPtO₁₀.", "The magnetic order is undecided, since the lowest states are too close to rank with confidence.", "Occupations of the d shells' natural orbitals, out of 1 for each spin, with U = 3 eV on Cu: Cu, majority 1.00 × 2, 0.99 × 2, 0.97 and minority 1.00 × 2, 0.99, 0.97, 0.44.", "The electrons with a U may settle in several states, and this is the lowest that a search found in this cell.", "The band gap is indirect, from the zone-boundary point k = (0, 1, 0.5) to the zone-boundary point k = (0.5, 0.5, 0.5). Both edges of the gap belong to the minority spin. The least direct gap within one spin lies at a point near k = (0, 0.67, 0.5). Here k is in the reciprocal axes of the conventional cell."]}, "run_times": {"relaxation_and_ground_state": ["The learned potential PET-MAD, first guess at the structure, which DFT may not use (18 atoms): 11 s on 4 vCPUs (AMD EPYC).", "r²SCAN+U single point, 12 runs: from 19 s (18 atoms, 24 k-points, light settings) to 1.7 min (36 atoms, 12 k-points, spin-polarised, light settings) on 4 vCPUs (Intel Xeon), summing to 11 min.", "r²SCAN+U single point, 4 runs (spin-polarised): from 25 s (36 atoms, 12 k-points, light settings) to 2.0 min (36 atoms, 64 k-points) on 16 vCPUs (Intel Xeon), summing to 3.5 min.", "r²SCAN+U search for the lowest filling of the orbitals, 2 runs (18 atoms, 3×3×3 k-mesh, spin-polarised, light settings): 39 to 41 s each on 4 vCPUs (Intel Xeon).", "r²SCAN+U relaxation (18 atoms, 32 k-points, spin-polarised, 7 steps): 1.7 min on 16 vCPUs (Intel Xeon).", "r²SCAN+U single point with band energies, 3 runs (18 atoms, spin-polarised): from 12 s (24 k-points, bands at 17 k-points) to 58 s (128 k-points, bands at 39 k-points) on 16 vCPUs, summing to 2.0 min.", "r²SCAN+U+SOC single point with band energies, 2 runs (18 atoms, 24 k-points): 2.3 min (bands at 17 k-points) and 17 min (with a search for the band edges over many further k-points) on 16 vCPUs (Intel Xeon).", "Together these used 7.9 vCPU-hours."]}}